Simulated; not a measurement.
{"step": "SiCl2N(CH3)2* → N(CH3)2* + SiCl2*", "face": "hexagonal MoSi₂(10-11)", "about": "Part of a network of reactions for the thermal atomic layer deposition of MoSi2 on itself. The slab was cut from the crystal at rev-vdW-DF2's lattice (a = 4.612, c = 6.600 Å), and is 6.8 Å thick, with its lowest 45% of atoms held and Si outermost. In rev-vdW-DF2 it had the lowest surface energy, by only 0.7%, of 24 endings of 6 low-index faces that aren't polar, each in its smallest cell, at chemical potentials midway between those of the film's equilibria with its two neighbouring solids. In rev-vdW-DF2's tests of this slab with Cl, CO and an adatom, a finer k-mesh than the energies' moved an energy of adsorption by up to 0.02 eV (1.5%), a wider cell (where the site was the same) by 0.02 eV (1.3%), and more held layers by 0.03 eV (2.0%), where the percentages are of those energies' mean size. The solid MoSi2 of a cycle's reactions is the usual form, against which this one's static energy is +0.028 eV an atom in rev-vdW-DF2. The film is taken to be this form of the crystal, though it may grow in another, or be amorphous.", "method": "Plane-wave PAW DFT in our DFT code. rev-vdW-DF2 made the structures and vibrations, from starts that learned potentials proposed, and r²SCAN+rVV10, optB88-vdW and RPBE are single points on those structures. optB88-vdW is close kin to rev-vdW-DF2, so their agreement shows little, and RPBE has no dispersion, so it binds large fragments too weakly. A star marks what is adsorbed. Each fragment is alone in its cell on a clean face, where a film that grows is crowded and rough. Energies are electronic, with no zero-point energy unless they say so. The slab is Mo18Si42, with its lowest 27 atoms held, in a cell of 1.07 nm² by 25 Å, with a dipole correction. Its k-mesh is 2×2 shifted for structures and 3×3 for energies, which are extrapolated from a Gaussian smearing of 0.2 eV. Each energy had a search for lower electronic states. rev-vdW-DF2's also tested for a magnet, and the other methods have spin only where it found one. Wavenumbers are with the slab held still, so by the reduced mass the stretch of a bond to one of its atoms is too low, by up to about half where that atom is much the lighter. Reactants and products are each at their lowest found, and apart, from runs that aren't among those timed here. Atoms count as bonded within 1.22 times the sum of their covalent radii plus 0.1 Å, and hollows of different stacking aren't told apart.", "search": "The learned potential PET-MAD began 18 scans and 40 guesses with the bonds half made, and refined the lowest, which it also tried at 24 other places. Another learned potential climbed from 32 copies of the lowest tops. DFT tried 2 of the lowest paths, and a lower one may exist. Moves between sites and conformers are taken to be faster than the step. One calculator jumped between all these structures, which is the likely cause of any warning on its trajectory's energy.", "known_errors": ["Against 15 barriers of small molecules on Ru, Rh, Ir and NiAl, derived from measurements (three are those of functionals that match molecular beams, one of them RPBE), the mean absolute error was 0.41 eV (46% of the mean size) in rev-vdW-DF2, 0.50 (55%) in r²SCAN+rVV10, 0.35 (39%) in optB88-vdW and 0.16 (18%) in RPBE. On average rev-vdW-DF2 put the 7 from the gas 0.56 eV (77%) too low, the 5 splittings on the surface 0.29 eV (31%) too low and the 3 recombinations 0.28 eV (22%) too high. In rev-vdW-DF2, 29 differences between them of over 0.2 eV (0.87 on average) were 58% off, and 86% had the right sign. So rev-vdW-DF2 missed our pass mark (0.2 eV and 25%, with differences under 50% off and 85% right in sign). RPBE met it. Trends between faces are barely tested. No measured case had a halogen, a precursor or a large ligand, or was on Mo or a silicide.", "A random 162 steps were searched again on PET-MAD alone, about three times as hard and from another seed. In rev-vdW-DF2 its top was over 0.1 eV lower (about 14% of a typical barrier) in 24, and that much higher in 11. Only 10 of the lower ones were converged saddles that lead to the products, and those were at most 0.5 eV lower.", "As a test of the program alone, VASP made r²SCAN+rVV10 single points on the same structures for 1099 steps of smaller fragments without spin. Its barriers differed from our DFT code's by a mean 0.004 eV (0.6% of their mean size), and by at most 0.03."], "outcome": "In DFT a rough band between a minimum of the reactants and one of the products showed no saddle above both, so the top is the highest minimum on it.", "top_above_the_reactants_eV": {"rev-vdW-DF2": 0.48, "r²SCAN+rVV10": 0.53, "optB88-vdW": 0.43, "RPBE": 0.45, "range": "0.10 eV, 21% of their mean size (0.10 eV without RPBE)"}, "reaction_energy_eV": {"rev-vdW-DF2": -0.16, "r²SCAN+rVV10": -0.21, "optB88-vdW": -0.16, "RPBE": -0.31, "range": "0.15 eV, 71% of their mean size (0.05 eV without RPBE)", "signs": "agree"}, "rates": {"about": "By transition-state theory, at kT/h over the highest in free energy of the top and the two sides, with no tunnelling, diffusion or count of equivalent paths. Where two fragments meet, a constant is per site, and is to be multiplied by both coverages. The adsorbate's atoms vibrate harmonically on a rigid slab, with imaginary modes and those under 50 cm⁻¹ raised to that, which understates the entropy of what is loosely bound.", "°C": [200, 300, 400], "forward": {"rev-vdW-DF2_zero_point_change_to_the_top_eV": -0.05, "rev-vdW-DF2_prefactor_over_the_top_at_300_°C_per_s": "1.0e+14", "log10_rate_constant_per_s": {"rev-vdW-DF2": [9.2, 10.2, 10.8], "r²SCAN+rVV10": [8.8, 9.8, 10.5], "optB88-vdW": [9.8, 10.6, 11.2], "RPBE": [9.6, 10.4, 11.1], "range": [1.0, 0.8, 0.7], "range_without_RPBE": [1.0, 0.8, 0.7]}}, "backward": {"rev-vdW-DF2_zero_point_change_to_the_top_eV": -0.01, "rev-vdW-DF2_prefactor_over_the_top_at_300_°C_per_s": "1.5e+13", "log10_rate_constant_per_s": {"rev-vdW-DF2": [6.3, 7.6, 8.5], "r²SCAN+rVV10": [5.4, 6.8, 7.9], "optB88-vdW": [7.0, 8.1, 8.9], "RPBE": [5.1, 6.6, 7.6], "range": [1.9, 1.5, 1.3], "range_without_RPBE": [1.6, 1.3, 1.0]}}}, "in_rev-vdW-DF2": {"apart": {"SiCl2N(CH3)2*": "N to 1 Si; Si to 1 Mo and 1 Si", "N(CH3)2*": "N to 2 Si", "SiCl2*": "Si to 1 Mo and 1 Si"}, "along_the_path": {"before": {"eV_against_the_top_on_the_structures_mesh": -0.5, "parting_N5–Si10_Å": 1.94, "bonded": "N to 1 Si; Si to 1 Mo and 1 Si"}, "top": {"eV_against_the_top_on_the_structures_mesh": 0.0, "parting_N5–Si10_Å": 3.12, "bonded": "N to 1 Si; Si to 1 Mo and 1 Si"}, "after": {"eV_against_the_top_on_the_structures_mesh": 0.0, "parting_N5–Si10_Å": 3.12, "bonded": "N to 1 Si; Si to 1 Mo and 1 Si"}}, "at_the_top": {"bonds_to_the_slab_Å": {"N5–Si(s)": [1.8], "Si10–Si(s)": [2.47], "Si10–Mo(s)": [2.47]}, "own_bonds_Å": {"C1–N5": 1.46, "N5–C6": 1.46, "Si10–Cl11": 2.11, "Si10–Cl12": 2.09}, "bader_charge_e": -0.85, "bader_charges_e": {"C1": 0.32, "N5": -1.39, "C6": 0.31, "Si10": 1.3, "Cl11": -0.73, "Cl12": -0.74}, "work_function_eV": {"clean": 5.07, "with_it": 4.84}, "d_band_centre_of_the_bonded_atoms_when_clean_eV": -0.1, "largest_move_of_a_slab_atom_Å": 0.45, "wavenumbers_cm-1": "40 61 72 101 127 131 136 153 177 211 236 259 268 317 362 461 505 528 930 1027 1062 1100 1117 1212 1382 1404 1409 1419 1427 1445 2853 2859 2933 2936 3019 3026", "structure_Å": "C1 0.00 0.00 2.39; H2 1.10 -0.13 2.38; H3 -0.30 0.29 3.41; H4 -0.48 -0.96 2.18; N5 -0.43 1.04 1.47; C6 0.07 2.32 1.98; H7 -0.46 2.58 2.91; H8 1.15 2.25 2.20; H9 -0.07 3.13 1.26; Si10 -3.53 0.82 1.19; Cl11 -3.13 -0.96 2.25; Cl12 -3.83 2.14 2.77; Si(s) -0.77 0.77 -0.28; Mo(s) -3.14 1.48 -1.16; Si(s) -5.60 0.03 0.10"}}, "notes": ["Another path has a saddle in rev-vdW-DF2, at +0.22 eV from this top."], "run_times": ["a search for a fragment's poses with the learned potential PET-MAD (72 atoms): 406 s on 16 vCPUs (AMD EPYC).", "a search for a step's saddles with the learned potential PET-MAD (72 atoms): 385 s on 16 vCPUs (AMD EPYC).", "rev-vdW-DF2 search for a saddle and its ends in our DFT code, with the learned potential PET-MAD choosing the steps (72 atoms): 1,487 s on 16 vCPUs (Intel Xeon).", "rev-vdW-DF2 relaxation of a slab in our DFT code (60 atoms): 35 s on 16 vCPUs (Intel Xeon).", "rev-vdW-DF2 single point on a slab in our DFT code, with a search for lower electronic states, 3 runs (60 to 72 atoms): 21 to 184 s each on 16 vCPUs (AMD EPYC, Intel Xeon).", "r²SCAN+rVV10 single point on a slab in our DFT code, with a search for lower electronic states, 2 runs (60 to 72 atoms): 94 to 190 s each on 16 vCPUs (Intel Xeon).", "optB88-vdW single point on a slab in our DFT code, with a search for lower electronic states, 2 runs (60 to 72 atoms): 38 to 47 s each on 16 vCPUs (Intel Xeon).", "RPBE single point on a slab in our DFT code, with a search for lower electronic states, 2 runs (60 to 72 atoms): 21 to 33 s each on 16 vCPUs (AMD EPYC, Intel Xeon).", "searches for saddles and their ends with a learned potential, and not DFT (72 atoms): 45 s on one shared H100.", "rev-vdW-DF2 force constants of an adsorbate by finite differences in our DFT code, 2 runs (72 atoms): 488 to 1,064 s each on 16 vCPUs (Intel Xeon)."]}